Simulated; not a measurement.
{"formula": "TlZnInF6", "space_group": "Imma", "property": "effective masses", "method": {"name": "r²SCAN without spin–orbit coupling or phonons, as the bare bands' conductivity masses, averaged over each edge's carriers at 300 K", "program": "The DFT code and BoltzTraP2 26.3.1", "known_error": "Without spin–orbit coupling, masses in compounds of Tl, Pb, Bi, Po or At can be far off, and in our tests on two lead chalcogenides were about four times the measured ones or more."}, "notes": ["A carrier's mass is the harmonic mean over directions.", "The distance to the next band is the least at one k-point, among the states within 0.1 eV of the edge.", "Spin–orbit coupling on its heavy atoms can change the masses markedly.", "Coordinates of k are in the reciprocal axes of the conventional cell.", "The remaining notes are on the crystal's structure and ground state.", "Without spin–orbit coupling, the gap in r²SCAN of a halide of Tl or Pb is typically about 10% too narrow.", "With spin–orbit coupling a gap in r²SCAN is usually too narrow, so it needn't be nearer the real one than the gap without."], "caution": "Some of these results are doubtful; see the notes after them.", "values": {"electron_mass_mₑ": 1.2, "electron_masses_by_direction_mₑ": {"along b": 0.88, "along a": 1.1, "along c": 2.4}, "electron_density_of_states_mass_mₑ": 2.3, "effective_density_of_conduction_states_at_300_K_per_cm3": 8.6e+19, "conduction_bottom_at": "zone-boundary point k = (0.5, 0, 0.5)", "distance_to_the_next_conduction_band_eV": 0.09, "hole_mass_mₑ": 1.8, "hole_masses_by_direction_mₑ": {"along a": 0.91, "along c": 2.8, "along b": 4.9}, "hole_density_of_states_mass_mₑ": 2.1, "effective_density_of_valence_states_at_300_K_per_cm3": 7.8e+19, "valence_top_at": "Γ", "distance_to_the_next_valence_band_eV": 0.52}, "structure": {"cell": {"a": 7.389, "b": 7.772, "c": 10.863}, "sites": [["Tl", "4e", 0, 0.25, 0.5398], ["Zn", "4c", 0.25, 0.25, 0.25], ["In", "4a", 0, 0, 0], ["F", "4e", 0, 0.25, 0.3068], ["F", "4e", 0, 0.25, 0.9259], ["F", "16j", 0.2095, 0.0678, 0.1166]], "relaxed_in": "r²SCAN", "starting_structure": "a calculated one from the Alexandria database"}, "ground_state": {"method": "r²SCAN", "program": "dft", "energy_above_hull_meV_per_atom": 24, "magnetic_order": "none"}, "notes_on_the_results": {"notes": ["HSE06 puts the conduction bottom at zone-boundary point k = (0, 0, 1), so the electrons' masses may differ from these."]}, "run_times": {"this_property": ["r²SCAN single point with band energies, 5 runs (18 atoms, 3×3×3 k-mesh): from 7 s (bands at 38 k-points) to 31 s (bands at 240 k-points) on 16 vCPUs, summing to 1.7 min.", "r²SCAN single point with band energies (18 atoms, 3×3×3 k-mesh, bands at 18 k-points): 20 s on 4 vCPUs (Intel Xeon).", "BoltzTraP2, band interpolation and Boltzmann transport (18 atoms, 3 bands, 508 irreducible k-points): 17 s on 4 vCPUs (Intel Xeon).", "Together these used 30 vCPU-minutes."]}}